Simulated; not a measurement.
{"formula": "La3GaO6", "space_group": "Cmc2_1", "property": "point defect", "of": {"defect": "Mg on La's site", "site": ["La", "8b", 0.1937, 0.3929, 0.0375]}, "method": {"name": "r²SCAN supercell at one k-point, searched from several starting structures in PBEsol, corrected for its size, and set against HSE06's band edges", "program": "VASP 6.6.1, with our DFT code for the band edges and the permittivity, and pydefect 0.10.1 for the correction", "known_error": "Twenty-four acceptors' levels were 0.26 eV from measured ones on average, and mostly too deep; formation energies were 0.5 eV off for Schottky and Frenkel pairs, nearly all in halides, and a like calculation of neutral oxygen vacancies was 0.8 eV off."}, "notes": ["This Mg has no valence electron left to give once the defect's charge is −1, so at +1 the further holes are on the host's atoms. Only the nearest neighbours are listed, so longer bonds may be left out. HSE06 often makes so wide a gap too narrow, by a few tenths of an eV or, in the widest, by over 2 eV, so levels may lie further from one edge or both than is given, and one just inside the true gap may be missed. The edges' error also passes into the formation energies of charged states, and of those with a shallow or localised carrier.", "The remaining notes are on the crystal's structure and ground state.", "The gap in r²SCAN is typically 20 to 30% too narrow, by our tests."], "caution": "Some of these results are doubtful; see the notes after them.", "structure": {"cell": {"a": 9.404, "b": 11.829, "c": 5.684}, "sites": [["La", "4a", 0, 0.1053, 0], ["La", "8b", 0.1937, 0.3929, 0.0375], ["Ga", "4a", 0, 0.3085, 0.5752], ["O", "4a", 0, 0.286, 0.2537], ["O", "4a", 0, 0.4547, 0.6992], ["O", "8b", 0.1516, 0.2402, 0.7365], ["O", "8b", 0.159, 0.0114, 0.2719]], "relaxed_in": "r²SCAN", "starting_structure": "a calculated one from the Materials Project"}, "values": {"host_band_gap_eV": 5.48, "stable_charges": [1, -1], "further_charges_may_be_stable": true, "transition_levels": [{"charges": "+1/-1", "above_valence_band_eV": 1.42, "below_conduction_band_eV": 4.06}], "formation_energy_with_fermi_level_at_valence_band_top_eV": {"+1": 0.82, "0": 2.44, "-1": 3.66}, "formation_energy_with_fermi_level_in_mid_gap_eV": 0.92, "growth_for_these_energies": {"favours_the_defect": "most", "chemical_potentials_from_elements_at_0_K_eV": {"Mg": -4.85, "La": -7.62}, "in_equilibrium_with": ["O₂ gas at 1000 K and 1 bar", "solid La₄Ga₂O₉ from the Materials Project", "solid MgO from the Materials Project"]}, "capture_of_a_carrier": {"charge_before": 0, "captures": "electron", "zero_phonon_line_eV": 4.26, "relaxation_energy_eV": 1.6, "mean_phonon_energy_meV": 53, "huang_rhys_factor": 30.4, "classical_barrier_to_nonradiative_capture_eV": 1.11, "emission_peak_if_radiative_eV": 2.66, "emission_width_at_300_K_eV": 0.78}}, "ground_state": {"method": "r²SCAN", "program": "our DFT code", "energy_above_hull_meV_per_atom": 0, "magnetic_order": "none"}, "notes_on_the_results": {"notes": ["Charges from +3 to −1 were calculated, in a supercell of 60 atoms whose images lie 9.5 Å apart. There, at one mean-value k-point, away from Γ, VASP relaxed 17 defect structures with PBEsol, and then, with r²SCAN, the best at each charge that the defect held. A relaxation stops, often at its first step in the second functional, once it is predicted to gain under 4 meV more in the first or 8 meV in the second, and that gain is counted. One that runs out of steps may have up to 50 meV left. The size correction (after Kumagai and Oba) uses a static permittivity of 16.4 to 18.5 by axis. Of two sites it is on the one that is lowest at a charge of −1, by 0.63 eV in PBEsol. Its other charges were started only there, and on another site its levels may differ.", "Aligned by the mean electrostatic potential, HSE06's valence-band top lies 0.68 eV below r²SCAN's, and its conduction-band bottom 0.35 eV above r²SCAN's, whose gap is 4.45 eV with the supercell's settings. Unless it is said below, a deep level stays put while those edges move, so its depth changes by that edge's shift.", "The level (+1/−1) takes more than one electron at once (negative U), and there the charge 0 lies 0.20 eV higher.", "At a charge of −1, it has 5 O at 2.01 to 2.53 Å, where La had 7 O at 2.34 to 2.75 Å (of which 2 O are now 3.36 to 3.54 Å away), and lies 0.6 Å off the site. At a charge of +1, it has 5 O at 1.97 to 2.38 Å, where La had 7 O at 2.34 to 2.75 Å (of which 2 O are now 3.33 to 3.53 Å away), and lies 0.7 Å off the site, and one O atom has moved 1.0 Å towards the defect's site, and two O have formed a bond of 1.52 Å. At a charge of +2, with one unpaired electron and 68% of the atoms' spin on two O, it has 5 O at 1.95 to 2.33 Å, where La had 7 O at 2.34 to 2.75 Å (of which 2 O are now 3.29 to 3.53 Å away), and lies 0.8 Å off the site, and one O atom has moved 1.0 Å towards the defect's site, and two O have formed a bond of 1.39 Å.", "At a charge of 0 the defect can capture an electron from the conduction-band bottom, which frees 4.26 eV. The atoms then move, by 3.2 amu^½ Å in mass-weighted distance, and give 1.60 eV to phonons, so the emission peaks at 2.66 eV. Of that relaxation, 0.38 eV is the correction for the cell's size, mostly for the ions' polarisation beyond it. The motion and its forces are only those within the cell. By the forces that set off that motion, the phonons' mean energy is 53 meV, and so the Huang–Rhys factor is 30. That makes the band 0.68 eV wide at half its height in the cold, and 0.78 eV at 300 K. The two states' parabolas cross 1.1 eV up, which is the classical barrier to capture without light. Any error in HSE06's gap passes into these energies. This capture is at the level (0/−1), 1.22 eV above the valence-band top and 4.26 eV below the conduction-band bottom. That isn't among the levels above, since the state at a charge of 0 misses being stable by 0.20 eV where it comes nearest. In that state, with one unpaired electron and 90% of the atoms' spin on two O, it has 5 O at 1.99 to 2.23 Å, where La had 7 O at 2.34 to 2.75 Å (of which 2 O are now 3.33 to 3.53 Å away), and lies 0.6 Å off the site. Stiff modes rule the phonons' mean energy, so the Huang–Rhys factor is a lower bound. The electron is taken from its band's edge, though by this method it first traps itself in this crystal, by 0.50 eV, which would lower the zero-phonon line by as much. In our tests in GaN, this method's emission peaks were 0.15 to 0.9 eV too low.", "Much of the conduction-band bottom lies on La, whose 4f levels r²SCAN misplaces, so the defect's levels are less sure than usual.", "At a charge of +2 the last hole lies on the host, is repelled by the defect, and is bound by less than the valence-band top moves from r²SCAN to HSE06, so that charge isn't counted. Whether a charge more positive than +1 is stable isn't known, since that turns on an energy that this method can't give.", "These numbers aren't settled, and are only for information. With the Fermi level at the valence-band top, the formation energy came out at 1.34 eV at a charge of +3 and 0.26 eV at +2. Counted from the valence-band top, the runs put the level (+2/+1) at 0.56 eV.", "O₂ is taken as no richer than at 1000 K and 1 bar, and all else is at 0 K. With the Fermi level less than 1.82 eV below the conduction-band bottom its energy is below zero, so it would form until it had pushed the Fermi level back."]}, "run_times": {"this_property": ["Our DFT code, r²SCAN single point (20 atoms, 32 k-points): 17 s on 4 vCPUs (AMD EPYC).", "Our DFT code, HSE06 single point with band energies (20 atoms, 16 k-points, bands at 1 k-point): 1.8 min on 16 vCPUs (AMD EPYC).", "Our DFT code, r²SCAN single point with band energies (20 atoms, 54 k-points, bands at 4 k-points): 24 s on 4 vCPUs (AMD EPYC).", "Our DFT code, r²SCAN DFPT Γ-point phonons, permittivity and Born charges with their ground state (20 atoms, 32 k-points, further k-points of its own for the field's response): 55 s on 16 vCPUs (AMD EPYC).", "pydefect, finite-size charge corrections, 20 runs: 2 to 3 s each on 4 vCPUs, summing to 41 s.", "Its runs, timed or not, include those on the perfect crystal, and any on an element, but not those behind its hull of competing phases."]}}